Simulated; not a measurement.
{"formula": "Sc9HfAl2", "space_group": "P4/mmm", "property": "plasma frequency and Fermi velocity", "method": {"name": "r²SCAN", "program": "The DFT code and BoltzTraP2 26.3.1", "known_error": "In our tests on 28 metals, its plasma frequencies missed the measured ones by 13% in the median and were mostly too high, most of all in the magnets Fe and FeSn, at 1.7 and 2.6 times the measured."}, "notes": ["BoltzTraP2 interpolated the bands from 720 irreducible k-points. The sums over the Fermi surface are at 300 K, without spin–orbit coupling. The plasma frequency is Drude's, unscreened. All electrons are taken to have one mean free path λ, which isn't calculated. Correlations that make electrons heavier are left out.", "These are the figures of the magnetic order that is given, and can change much with that order.", "The remaining notes are on the crystal's structure and ground state.", "r²SCAN can give a metal moments that are too large, or that the real one lacks, and can choose the wrong order."], "values": {"plasma_frequency_eV": 1.47, "rms_fermi_velocity_1e5_m_per_s": 1.43, "resistivity_times_mean_free_path_1e-16_ohm_m2": 36.6, "lowest_plasma_frequency_eV": 1.06, "highest_plasma_frequency_eV": 1.64, "resistivity_times_mean_free_path_along_best_axis_1e-16_ohm_m2": 29.6, "resistivity_times_mean_free_path_along_worst_axis_1e-16_ohm_m2": 69.5}, "structure": {"cell": {"a": 4.472, "c": 13.549}, "sites": [["Sc", "1a", 0, 0, 0], ["Sc", "2e", 0, 0.5, 0.5], ["Sc", "2g", 0, 0, 0.3395], ["Sc", "4i", 0, 0.5, 0.1708], ["Hf", "1c", 0.5, 0.5, 0], ["Al", "2h", 0.5, 0.5, 0.3367]], "relaxed_in": "r²SCAN", "starting_structure": "a calculated one from the Alexandria database"}, "ground_state": {"method": "r²SCAN", "program": "dft", "energy_above_hull_meV_per_atom": 68, "magnetic_order": "antiferromagnetic"}, "notes_on_the_results": {"notes": ["The plasma frequency is 1.64 eV in the ab plane and 1.06 along c, with a root mean square of 1.47. On their own k-mesh, these sums have 0.91 states per eV and atom at the Fermi level.", "The resistivity times λ is 29.6 × 10⁻¹⁶ Ω m² in the ab plane and 69.5 along c, with a harmonic mean of 36.6."]}, "run_times": {"this_property": ["r²SCAN single point with band energies, 10 runs (24 atoms, 162 k-points, spin-polarised): from 56 s (bands at 28 k-points) to 5.2 min (bands at 320 k-points) on 16 vCPUs (AMD EPYC), summing to 30 min.", "BoltzTraP2, band interpolation and Boltzmann transport, 5 runs (24 atoms, 36 bands): from 5 s (28 irreducible k-points) to 16 s (720 irreducible k-points) on 4 vCPUs (AMD EPYC), summing to 38 s.", "Together these used 8.1 vCPU-hours."]}}